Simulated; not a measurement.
{"formula": "Gd2CoAl4Ge2", "space_group": "I4/mmm", "property": "orbital make-up of the electronic states", "method": {"name": "r²SCAN, with Löwdin's projections of the states", "program": "our DFT code", "known_error": "In our tests on 61 crystals, our DFT code and VASP agreed within 0.05 eV on a centre and 1 point on a share nine times in ten, but another choice of orbitals often changes a share by 10 to 60% of itself, and typically moves a centre by 0.1 eV, or by 0.3 for an early metal's d and 0.7 for a metal's p."}, "notes": ["Our DFT code projects the states on free atoms' orbitals, made orthogonal by Löwdin's method, and our own script averages over energy, so counts and shares are approximate.", "A shell's centre is the mean energy of the middle 80% of its filled states, over all its element's atoms, and its marks are the means around their 10% and 90% points. Its count includes its share of the bonds, so a formally empty shell has one too.", "r²SCAN puts Gd's filled 4f states about 3 eV too high, and its empty ones too low.", "Energies are from the Fermi level, and states are counted down to −12 eV, or −17 for Gd 5d, Al 3p, Ge 4s and Ge 4p. A shell may have gaps between its marks, so its centre is a mean and needn't be a level. Weight in a distant band can pull a mark far out, and the centre too.", "Densities of states are of both spins, and are converged to about 5%, except beside narrow peaks and in dips. Those at the Fermi level are averaged over about 0.1 eV, so beside a steep edge they take in its tail.", "The rest of the states lies in shells that aren't named, such as most elements' outer s, or in no orbital, as between the atoms. Most metals' empty p shells aren't projected on, so their neighbours' counts and shares take in part of that weight.", "The d shell of Gd is wide enough to take in part of the neighbours' states, so its weight in the filled states and at the Fermi level can be too high.", "These states are calculated without spin–orbit coupling, which would split Gd 4f.", "The remaining notes are on the crystal's structure and ground state.", "r²SCAN can choose the wrong magnetic order in a metal."], "values": {"filled_shells": {"Gd 5d": {"electrons_per_atom": 2.4, "centre_eV": -2.59, "lower_mark_eV": -7.3, "upper_mark_eV": -0.4}, "Gd 4f": {"electrons_per_atom": 7.0, "centre_eV": -5.31, "lower_mark_eV": -5.4, "upper_mark_eV": -5.2}, "Co 3d": {"electrons_per_atom": 8.1, "centre_eV": -1.95, "lower_mark_eV": -3.4, "upper_mark_eV": -1.1}, "Al 3p": {"electrons_per_atom": 2.0, "centre_eV": -3.91, "lower_mark_eV": -8.8, "upper_mark_eV": -1.1}, "Ge 4s": {"electrons_per_atom": 1.3, "centre_eV": -8.76, "lower_mark_eV": -10.3, "upper_mark_eV": -4.7}, "Ge 4p": {"electrons_per_atom": 2.9, "centre_eV": -2.89, "lower_mark_eV": -5.7, "upper_mark_eV": -1.1}}, "states_at_the_fermi_level_per_eV_per_atom": 0.22, "mean_states_per_eV_per_atom_in_ranges_from_the_fermi_level": {"−1.5 to 0 eV": 0.43, "−0.3 to 0 eV": 0.23, "0 to 0.3 eV": 0.24, "0 to 1.5 eV": 0.44}, "shares_at_the_fermi_level_percent": {"Gd 5d": 45, "Al 3p": 18, "Co 3d": 15, "Ge 4p": 12, "Gd 4f": 2, "the rest": 7}, "states_at_the_fermi_level_per_eV_per_atom_of_its_element": {"Gd 5d": 0.45, "Gd 4f": 0.022, "Co 3d": 0.29, "Al 3p": 0.093, "Ge 4s": 0.005, "Ge 4p": 0.12}}, "structure": {"cell": {"a": 4.133, "c": 19.53}, "sites": [["Gd", "4e", 0, 0, 0.1837], ["Co", "2a", 0, 0, 0], ["Al", "8g", 0, 0.5, 0.065], ["Ge", "4e", 0, 0, 0.3387]], "relaxed_in": "r²SCAN", "starting_structure": "a calculated one from the Materials Project"}, "ground_state": {"method": "r²SCAN", "program": "our DFT code", "energy_above_hull_meV_per_atom": 0, "magnetic_order": "antiferromagnetic"}, "notes_on_the_results": {"notes": ["Within 1.5 eV of the Fermi level the density of states, per eV and atom and averaged over about 0.1 eV, is highest (1.20) at the lower end of that range. Within 1.5 eV of the Fermi level it is lowest (0.21) at +0.05 eV."]}, "run_times": {"this_property": ["Our DFT code, r²SCAN single point with density of states (18 atoms, 294 k-points, 1,584-point k-mesh for the density of states, spin-polarised): 2.7 min on 16 vCPUs (AMD EPYC)."]}}